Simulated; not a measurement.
{"formula": "GaN", "space_group": "P6_3mc", "property": "the elastic constants, and the bulk, shear and Young's moduli, in a hybrid", "method": {"name": "small strains in a hybrid, starting from the crystal as relaxed in HSEsol", "program": "dft", "run_in": "HSEsol", "as_run": ["The DFT code strained the relaxed crystal in HSEsol. Its stresses are corrected for a coarse k-mesh by runs of r²SCAN."], "in_general": "The crystal is strained slightly along each independent direction, in the hybrid that relaxed it and its own magnetic order. Each cell's atoms are relaxed on a coarse k-mesh, and r²SCAN's change of stress on a fine one corrects for that, except in a magnetic or correlated insulator, or where a strain nearly closes r²SCAN's gap. The moduli are Hill's means at 0 K. The DFT code relaxes the crystal and each strained cell's atoms, and gives the stresses. Our own scripts combine them and fit the constants."}, "notes": ["The DFT code strained the relaxed crystal in HSEsol. Its stresses are corrected for a coarse k-mesh by runs of r²SCAN."], "values": {"bulk_modulus_in_GPa": 210, "shear_modulus_in_GPa": 119, "Young's_modulus_in_GPa": 300}, "structure": {"cell": {"a": 3.161, "c": 5.142}, "sites": [["Ga", "2b", "1/3", "2/3", 0], ["N", "2b", "1/3", "2/3", 0.3771]], "relaxed_in": "HSEsol", "starting_structure": "a calculated one from the Materials Project"}, "notes_on_the_results": {"notes": ["Elastic constants in GPa (atoms relaxed under strains of about 1%, x along a and y in the plane of a and b): C₁₁ = 383, C₁₂ = 144, C₁₃ = 105, C₃₃ = 420, C₄₄ = 102.", "A polycrystal, by Hill's mean: bulk modulus 210 GPa, shear modulus 119 GPa, Young's modulus 300 GPa, Poisson's ratio 0.26.", "Held at the hybrid's lattice and not its own, and with its atoms relaxed, r²SCAN gives a bulk modulus of 216 GPa and a shear modulus of 115 GPa."]}, "run_times": {"this_calculation": ["r²SCAN relaxation in a fixed cell for the elastic constants, 5 runs (4 atoms, 486 k-points, 3 steps): 5 to 21 s each on 4 vCPUs, summing to 49 s.", "HSEsol relaxation in a fixed cell for the elastic constants, 4 runs (4 atoms, 144 k-points, 3 steps): 15 to 26 s each on 16 vCPUs (AMD EPYC), summing to 81 s.", "r²SCAN single point for the elastic constants, 8 runs (4 atoms): from 1 s (144 k-points) to 11 s (486 k-points) on 4 vCPUs, summing to 30 s.", "Together these used 27 vCPU-minutes."]}}